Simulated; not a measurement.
{"material": "amorphous SiO₂/largely crystalline HfO₂ with an oxide layer of 75% Tm and 25% In", "family": "dipole layers between amorphous silica and largely crystalline hafnia", "design": {"dopant": "Tm", "codopant": "In", "share": 25}, "added_cations_1e14_per_cm2": {"In": 1.81, "Tm": 5.44}, "method": "Learned potentials made this structure. NEP89 quenched the two films, and PET-MAD relaxed them, and then, with every mass set to 25 u, melted the middle of the stack at 5000 K, held it at 3200 K for 4.5 ps, cooled it to 1400 K in 9 ps and then to 100 K, and relaxed it. r²SCAN in our DFT code at 500 eV (PAW, Γ point, dipole correction) then relaxed it for up to 12 steps, towards 0.12 eV/Å. Atoms tagged 0 stayed where the potentials put them, and those tagged 2 moved as one body. The undoped stacks' and crystalline oxides' values were calculated beforehand in our DFT code, with the same PAW files. A threshold shift is the vacuum step of a blank, which is the same stack with a layer of HfO₂, less this stack's. The learned potential is poor for open 4f shells, so it melted Lu in place of Tm, and only the DFT relaxation tells the two apart. There Tm is trivalent, with its 4f electrons held in the core, so their levels are left out of the gap.", "check_against_measurements": "This method missed its check: for six elements, differences between mean shifts were 0.32 V off, where 0.25 was allowed and predicting no change gives 0.44. That supports a large change's direction, and not its size. The other quantities are unchecked. No measured shift was compared for In. No measured shift was compared for Tm.", "limits": "There is no silicon channel, gate metal or fixed charge, and the layer was put at the interface by hand. The potentials have no explicit long-range electrostatics. PET-MAD's energies favour large dipoles more than r²SCAN's do, so it probably exaggerates differences between layers. The slab's free faces can set its gap. The melt's height is fixed by an assumed volume for each oxide, which the added thickness mostly repeats.", "note": "This is one small glass. Its step scatters from glass to glass by 0.6 to 1.2 V, depending on the layer, so only the mean of many is a prediction. A state's shares are as our DFT code divides it among the atoms, and another division would give other shares.", "caution": "Some of these results are doubtful; see the notes after them.", "zero_of_the_shifts": "The blank only adds HfO₂ to HfO₂, which should shift nothing, yet its vacuum step lies 0.26 ± 0.05 V from that of the stack with no layer, for an unknown cause. So the zero of these shifts is unsure by about that much, and those from the blank were mostly more negative than the measured ones. This layer's mean shift is negative from the blank and positive from the stack with no layer, so the calculation doesn't show which way it moves a threshold.", "threshold_shift_of_all_cells_V": {"mean": -0.171, "standard_error": 0.075, "cells": 128, "mean_from_the_stack_with_no_layer": 0.094}, "r2SCAN": {"vacuum_step_hafnia_less_silica_eV": -0.069, "slab_gap_eV": 3.625, "highest_filled_state_shares": {"O": 0.95, "Si": 0.0, "Hf": 0.05, "In": 0.0, "Tm": 0.0}, "lowest_empty_state_shares": {"O": 0.52, "Si": 0.01, "Hf": 0.15, "In": 0.3, "Tm": 0.02}, "threshold_shift_V": -1.327, "largest_force_left_eV_per_angstrom": 0.055, "dopants": {"In": {"effective_coordination_number": 4.38, "oxygen_bond_angstrom": 2.139, "share_of_its_oxygens_on_Si": 0.0, "share_of_its_oxygens_on_Hf": 0.67}, "Tm": {"effective_coordination_number": 5.35, "oxygen_bond_angstrom": 2.227, "share_of_its_oxygens_on_Si": 0.33, "share_of_its_oxygens_on_Hf": 0.71}}, "Si_O_Si_bridges": 44, "oxygens_on_one_Si": 8, "O_O_bonds": 0}, "structure_from_the_learned_potentials": {"cell_angstrom": [10.5, 10.5, 29.0], "elements": "O O Si O Si O O O O O Si Si O O O O O O O Si O O Si O O O O O Si O O O O Si O Si O Si O O Si O O O Si O O O Si O Si Si Si Si Si O O O O O O O O O Si Si Si Si O Si O Si O O O Hf O O O O O O O Hf Hf O O O O O Hf Hf O O O O O O Hf Hf O O Hf O Hf O O Hf Hf O Hf Hf O O Hf O Hf O O Hf O O O O O O Hf O Hf O O Hf O O O Hf O Hf Hf O O Hf Hf O O In O O O Tm O Tm O Tm O O O Tm O In Tm Tm O O", "tags": "11101100100001111100010011001010101110101001101101000000001100000111111121221212111222211121221111211111122112211222122221212222112211121122211211111111111111111111", "positions_angstrom": [[1.883, 3.707, 11.997], [10.164, 4.126, 9.2], [2.321, 0.456, 9.431], [2.556, 7.418, 8.683], [2.346, 2.178, 11.815], [9.278, 6.923, 18.176], [2.048, 0.667, 7.856], [3.734, 3.728, 5.922], [1.629, 9.55, 9.817], [0.396, 8.59, 7.638], [4.088, 7.032, 8.333], [5.14, 9.681, 6.804], [4.251, 5.845, 7.245], [3.89, 5.356, 11.634], [5.258, 0.019, 11.972], [1.132, 0.802, 15.783], [0.176, 7.355, 9.949], [9.636, 7.451, 12.539], [7.866, 5.01, 7.533], [4.957, 4.532, 6.607], [5.914, 10.472, 8.005], [8.157, 0.067, 9.407], [1.022, 4.642, 8.496], [4.654, 8.32, 7.543], [6.299, 1.724, 10.328], [6.422, 8.904, 10.226], [7.579, 8.41, 7.834], [7.849, 2.363, 8.273], [1.254, 0.324, 14.181], [9.134, 9.117, 5.762], [1.938, 1.366, 13.142], [1.551, 3.405, 7.584], [7.489, 4.357, 9.865], [1.189, 8.236, 8.986], [6.993, 8.796, 12.936], [10.407, 6.657, 11.422], [6.346, 6.003, 12.084], [7.139, 3.821, 8.353], [1.44, 6.266, 11.89], [9.204, 5.132, 5.39], [2.327, 5.081, 11.271], [6.347, 9.361, 5.728], [3.873, 10.435, 6.13], [2.116, 4.968, 9.653], [5.89, 9.056, 11.758], [7.524, 7.031, 5.647], [4.678, 7.941, 11.949], [1.701, 1.562, 10.451], [2.306, 0.413, 6.272], [3.927, 0.456, 9.725], [7.704, 5.474, 5.985], [7.001, 9.549, 8.828], [0.225, 5.644, 5.778], [2.143, 3.384, 6.042], [7.676, 8.526, 6.209], [5.615, 3.677, 7.824], [6.231, 4.824, 5.578], [2.024, 1.841, 5.539], [4.947, 6.63, 9.65], [8.873, 2.433, 10.714], [0.423, 7.21, 5.322], [0.58, 5.734, 7.372], [1.295, 9.807, 5.607], [1.266, 4.502, 5.213], [0.193, 8.676, 6.047], [5.04, 6.461, 11.265], [9.036, 4.053, 10.355], [7.835, 1.619, 9.734], [9.52, 5.216, 11.38], [6.791, 9.242, 14.537], [10.196, 0.034, 13.944], [4.893, 1.136, 10.853], [9.16, 6.946, 21.952], [4.056, 5.735, 14.537], [7.41, 9.699, 23.726], [5.663, 8.41, 23.346], [3.903, 0.351, 20.145], [2.165, 4.427, 21.762], [3.909, 5.438, 20.04], [3.914, 2.017, 23.784], [1.388, 4.143, 15.714], [2.182, 2.694, 19.044], [0.138, 4.183, 18.244], [9.167, 3.168, 23.35], [0.412, 0.583, 22.251], [5.668, 4.418, 21.765], [0.416, 2.017, 23.779], [8.682, 0.598, 17.802], [3.872, 8.228, 16.63], [7.16, 0.469, 20.092], [9.161, 8.411, 23.344], [9.099, 5.003, 19.392], [3.908, 9.701, 23.72], [7.412, 7.259, 23.772], [4.827, 2.856, 14.364], [4.139, 8.324, 19.61], [9.56, 2.448, 15.974], [5.622, 6.128, 18.058], [7.412, 5.828, 22.246], [8.168, 3.967, 15.734], [7.458, 0.169, 14.979], [7.94, 4.868, 17.628], [9.339, 0.445, 15.785], [0.346, 10.008, 19.818], [3.764, 6.997, 18.141], [3.909, 7.261, 23.772], [3.912, 4.456, 23.718], [3.8, 1.612, 18.512], [2.241, 9.456, 19.674], [0.408, 9.702, 23.716], [3.911, 5.83, 22.246], [7.209, 1.801, 18.501], [7.401, 5.882, 20.163], [7.416, 2.014, 23.787], [3.913, 0.583, 22.258], [0.414, 4.457, 23.713], [5.863, 4.709, 19.603], [5.666, 9.669, 21.767], [2.163, 6.949, 21.948], [5.667, 3.165, 23.352], [2.165, 1.697, 21.964], [5.523, 0.446, 17.937], [5.662, 6.943, 21.955], [2.277, 9.588, 14.459], [2.16, 9.673, 21.762], [9.165, 4.422, 21.762], [2.165, 3.168, 23.348], [5.665, 1.694, 21.97], [1.713, 9.171, 16.547], [6.865, 2.489, 16.541], [9.163, 1.697, 21.966], [7.414, 0.58, 22.259], [0.423, 5.702, 20.182], [1.665, 7.371, 15.615], [2.55, 5.414, 17.811], [2.161, 8.413, 23.341], [7.147, 8.511, 18.505], [5.783, 9.594, 19.538], [0.411, 5.832, 22.24], [7.417, 4.455, 23.72], [9.156, 9.672, 21.765], [7.411, 6.756, 17.096], [1.98, 4.594, 19.567], [0.413, 7.261, 23.768], [3.969, 2.239, 11.593], [3.362, 3.997, 15.396], [2.502, 0.026, 17.97], [3.539, 2.217, 16.607], [5.283, 2.912, 18.963], [3.593, 7.803, 14.577], [6.673, 5.587, 15.458], [8.243, 6.439, 13.733], [9.302, 5.742, 15.495], [0.548, 5.973, 16.709], [1.796, 7.99, 18.35], [10.213, 9.295, 16.738], [7.832, 4.147, 13.785], [5.739, 4.627, 13.683], [7.535, 8.03, 15.336], [9.262, 9.156, 18.735], [1.014, 2.6, 17.023], [5.394, 1.223, 15.603], [7.786, 3.359, 19.589], [5.218, 9.52, 14.747]]}, "structure_after_r2SCAN": {"cell_angstrom": [10.5, 10.5, 29.0], "elements": "O O Si O Si O O O O O Si Si O O O O O O O Si O O Si O O O O O Si O O O O Si O Si O Si O O Si O O O Si O O O Si O Si Si Si Si Si O O O O O O O O O Si Si Si Si O Si O Si O O O Hf O O O O O O O Hf Hf O O O O O Hf Hf O O O O O O Hf Hf O O Hf O Hf O O Hf Hf O Hf Hf O O Hf O Hf O O Hf O O O O O O Hf O Hf O O Hf O O O Hf O Hf Hf O O Hf Hf O O In O O O Tm O Tm O Tm O O O Tm O In Tm Tm O O", "tags": "11101100100001111100010011001010101110101001101101000000001100000111111121221212111222211121221111211111122112211222122221212222112211121122211211111111111111111111", "positions_angstrom": [[1.852, 3.723, 11.958], [10.171, 4.139, 9.223], [2.302, 0.45, 9.42], [2.556, 7.418, 8.683], [2.311, 2.198, 11.728], [9.059, 6.786, 17.86], [2.048, 0.667, 7.856], [3.734, 3.728, 5.922], [1.612, 9.549, 9.824], [0.396, 8.59, 7.638], [4.088, 7.032, 8.333], [5.14, 9.681, 6.804], [4.251, 5.845, 7.245], [3.89, 5.329, 11.552], [5.205, 0.02, 11.916], [0.929, 0.633, 15.511], [0.18, 7.331, 9.917], [9.612, 7.5, 12.475], [7.866, 5.01, 7.533], [4.957, 4.532, 6.607], [5.914, 10.472, 8.005], [8.147, 0.061, 9.423], [1.022, 4.642, 8.496], [4.654, 8.32, 7.543], [6.28, 1.73, 10.296], [6.343, 8.889, 10.158], [7.579, 8.41, 7.834], [7.849, 2.363, 8.273], [1.074, 0.236, 13.897], [9.134, 9.117, 5.762], [1.858, 1.345, 12.998], [1.551, 3.405, 7.584], [7.494, 4.364, 9.858], [1.189, 8.236, 8.986], [6.941, 8.709, 12.761], [10.41, 6.685, 11.409], [6.326, 6.016, 11.976], [7.139, 3.821, 8.353], [1.452, 6.291, 11.871], [9.204, 5.132, 5.39], [2.313, 5.089, 11.244], [6.347, 9.361, 5.728], [3.873, 10.435, 6.13], [2.124, 4.983, 9.629], [5.793, 9.042, 11.674], [7.524, 7.031, 5.647], [4.572, 7.924, 11.831], [1.673, 1.612, 10.352], [2.306, 0.413, 6.272], [3.907, 0.431, 9.692], [7.704, 5.474, 5.985], [7.001, 9.549, 8.828], [0.225, 5.644, 5.778], [2.143, 3.384, 6.042], [7.676, 8.526, 6.209], [5.615, 3.677, 7.824], [6.231, 4.824, 5.578], [2.024, 1.841, 5.539], [4.987, 6.592, 9.587], [8.867, 2.436, 10.71], [0.423, 7.21, 5.322], [0.58, 5.734, 7.372], [1.295, 9.807, 5.607], [1.266, 4.502, 5.213], [0.193, 8.676, 6.047], [5.019, 6.454, 11.189], [9.032, 4.055, 10.372], [7.831, 1.617, 9.739], [9.508, 5.233, 11.398], [6.647, 9.086, 14.355], [10.021, 0.013, 13.597], [4.865, 1.146, 10.8], [8.93, 6.846, 21.597], [3.872, 5.615, 14.317], [7.181, 9.598, 23.37], [5.433, 8.31, 22.99], [3.684, 0.219, 19.801], [1.935, 4.326, 21.407], [3.677, 5.333, 19.696], [3.684, 1.916, 23.429], [1.168, 4.024, 15.412], [1.983, 2.576, 18.737], [-0.071, 4.055, 17.941], [8.937, 3.067, 22.995], [0.182, 0.482, 21.896], [5.438, 4.318, 21.41], [0.186, 1.916, 23.424], [8.499, 0.483, 17.49], [3.624, 8.12, 16.31], [6.922, 0.356, 19.743], [8.931, 8.31, 22.989], [8.888, 4.881, 19.078], [3.678, 9.6, 23.364], [7.182, 7.158, 23.417], [4.623, 2.742, 14.124], [3.915, 8.197, 19.258], [9.381, 2.313, 15.672], [5.382, 5.985, 17.719], [7.182, 5.727, 21.89], [8.007, 3.822, 15.423], [7.27, 0.036, 14.75], [7.74, 4.726, 17.309], [9.16, 0.322, 15.485], [0.131, 9.885, 19.457], [3.544, 6.869, 17.804], [3.68, 7.16, 23.416], [3.682, 4.355, 23.362], [3.58, 1.487, 18.191], [2.017, 9.311, 19.33], [0.178, 9.601, 23.361], [3.681, 5.729, 21.89], [7.003, 1.685, 18.173], [7.167, 5.771, 19.801], [7.186, 1.914, 23.431], [3.683, 0.482, 21.902], [0.184, 4.357, 23.358], [5.635, 4.577, 19.27], [5.436, 9.568, 21.412], [1.933, 6.848, 21.592], [5.437, 3.064, 22.997], [1.935, 1.596, 21.608], [5.305, 0.327, 17.582], [5.432, 6.842, 21.6], [2.084, 9.484, 14.117], [1.93, 9.572, 21.406], [8.935, 4.321, 21.407], [1.935, 3.068, 22.993], [5.436, 1.593, 21.615], [1.506, 9.05, 16.218], [6.674, 2.357, 16.22], [8.933, 1.596, 21.611], [7.184, 0.479, 21.903], [0.212, 5.61, 19.833], [1.456, 7.254, 15.261], [2.349, 5.268, 17.469], [1.931, 8.312, 22.986], [6.909, 8.387, 18.177], [5.548, 9.482, 19.199], [0.182, 5.731, 21.885], [7.187, 4.354, 23.365], [8.926, 9.571, 21.41], [7.178, 6.606, 16.835], [1.759, 4.473, 19.238], [0.183, 7.161, 23.412], [3.933, 2.275, 11.483], [3.145, 3.882, 15.142], [2.294, -0.114, 17.648], [3.295, 2.062, 16.293], [5.068, 2.787, 18.612], [3.374, 7.675, 14.25], [6.517, 5.459, 15.154], [8.142, 6.315, 13.472], [9.172, 5.539, 15.171], [0.357, 5.889, 16.424], [1.559, 7.832, 18.0], [9.997, 9.144, 16.406], [7.649, 3.983, 13.478], [5.564, 4.498, 13.449], [7.401, 7.888, 15.131], [9.039, 9.021, 18.396], [0.815, 2.477, 16.726], [5.199, 1.082, 15.325], [7.558, 3.237, 19.265], [5.065, 9.319, 14.484]]}, "notes_on_the_results": {"known_limit": "Where our DFT code holds a lanthanide's 4f shell in the core, it uses pslibrary's PAW files with an added f projector. That projector was set by agreement with VASP, so a repeat in VASP isn't wholly independent. "}, "run_times": ["melt and quench of 2 cells with the learned potential PET-MAD, 64 runs (164 atoms): 2,062 to 6,628 s each on 4 vCPUs (AMD EPYC, Intel Xeon).", "r²SCAN relaxation in our DFT code, 128 runs (164 atoms): 166 to 1,168 s each on 16 vCPUs (AMD EPYC, Intel Xeon).", "HSE06 single point in our DFT code, 4 runs (164 atoms): 522 to 1,091 s each on 16 vCPUs (AMD EPYC, Intel Xeon)."]}